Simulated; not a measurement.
{"formula": "Y2Pd2Al", "space_group": "C2/c", "property": "plasma frequency and Fermi velocity", "method": {"name": "r²SCAN", "program": "The DFT code and BoltzTraP2 26.3.1", "known_error": "In our tests on 28 metals, its plasma frequencies missed the measured ones by 13% in the median and were mostly too high, most of all in the magnets Fe and FeSn, at 1.7 and 2.6 times the measured."}, "notes": ["BoltzTraP2 interpolated the bands from 5891 irreducible k-points. The sums over the Fermi surface are at 300 K, without spin–orbit coupling. The plasma frequency is Drude's, unscreened. All electrons are taken to have one mean free path λ, which isn't calculated. Correlations that make electrons heavier are left out."], "caution": "The crystal's structure or ground state is in some doubt; see the notes after the results.", "values": {"plasma_frequency_eV": 3.05, "rms_fermi_velocity_1e5_m_per_s": 3.56, "resistivity_times_mean_free_path_1e-16_ohm_m2": 20.2, "lowest_plasma_frequency_eV": 2.42, "highest_plasma_frequency_eV": 3.64, "resistivity_times_mean_free_path_along_best_axis_1e-16_ohm_m2": 15.0, "resistivity_times_mean_free_path_along_worst_axis_1e-16_ohm_m2": 28.6}, "structure": {"cell": {"a": 9.816, "b": 5.543, "c": 7.911, "beta": 104.38}, "sites": [["Y", "8f", 0.1498, 0.1454, 0.1499], ["Pd", "8f", 0.129, 0.3673, 0.5], ["Al", "4e", 0, 0.6564, 0.25]], "relaxed_in": "r²SCAN", "starting_structure": "a calculated one from the Alexandria database"}, "ground_state": {"method": "r²SCAN", "program": "dft", "energy_above_hull_meV_per_atom": 24, "magnetic_order": "none"}, "notes_on_the_results": {"notes": ["The plasma frequency is 3.64 eV normal to the ab plane, 2.97 along b and 2.42 along a, with a root mean square of 3.05. On their own k-mesh, these sums have 0.58 states per eV and atom at the Fermi level.", "The resistivity times λ is 15.0 × 10⁻¹⁶ Ω m² at 3° from the normal to the ab plane, 21.3 along b and 28.6 at 3° from a, with a harmonic mean of 20.2.", "The remaining notes are on the crystal's structure and ground state.", "Learned potentials relaxed some other structures of this formula and put them higher, and DFT didn't calculate them, so one may still be lower."]}, "run_times": {"this_property": ["r²SCAN single point with band energies, 14 runs (10 atoms, 200 k-points): from 8 s (bands at 115 k-points) to 32 s (bands at 1,179 k-points) on 16 vCPUs (AMD EPYC), summing to 5.6 min.", "BoltzTraP2, band interpolation and Boltzmann transport, 4 runs (10 atoms, 7 bands): from 4 s (115 irreducible k-points) to 26 s (2,108 irreducible k-points) on 4 vCPUs (AMD EPYC), summing to 40 s.", "BoltzTraP2, band interpolation and Boltzmann transport (10 atoms, 7 bands, 5,891 irreducible k-points): 2.1 min on 32 vCPUs (Intel Xeon).", "Together these used 2.6 vCPU-hours."]}}